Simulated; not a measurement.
{"series": "decomposition of an adsorbed fragment, as the reaction changes (crystal: InP; face: (110); cover of the other sites: none; site: two bonded surface atoms; group's atom: the anion; other atom's group: CH₃)", "what_changes": "the reaction", "about": "These values are gathered from the members' own records, and the series may have further members that aren't given here. A pair of members is compared in the methods that have both. The methods disagree on it if two put it in opposite orders, each by more than any stated margin, and it's otherwise too close to tell if one is within that margin. Signs are counted likewise. A percentage is null where the mean size is within the margin. Agreement between methods doesn't show that they're right.", "quantities": [{"quantity": "the barrier from the lowest earlier minimum on the surface to the saddle, in eV", "methods_and_checks": ["Plane-wave PAW DFT on slabs in the DFT code, with no zero-point terms. A learned potential proposed the structures, r²SCAN+rVV10 converged them, and any other method is a single point on those. This sort of step missed our check against measurements. Against a barrier that we estimated from the measured lifetime of SiH₃ on Si(001) and an assumed prefactor, with zero-point terms added and the lowest of our mechanisms, r²SCAN+rVV10 was 0.34 eV too low (36% of its size). On the same structures the error was 0.34 eV (37%) in HSE06-D3(BJ), 0.53 eV (56%) in rev-vdW-DF2, 0.40 eV (43%) in RPBE. RPBE has no dispersion term, so can put a state that dispersion binds, as it does a large adsorbed molecule, far too high. The methods' agreement is therefore also counted without it."], "members": [{"member": "Al(CH₃)₂* → AlCH₃* + CH₃*, at two bonded surface atoms (In–CH₃ and P–Al(CH₃)₂)", "note": "Its own record lists a doubt.", "r²SCAN+rVV10": 0.75, "HSE06-D3(BJ)": 0.73, "rev-vdW-DF2": 0.72, "RPBE": 0.69, "ωB97M-V": 0.73}, {"member": "Ga(CH₃)₂* → GaCH₃* + CH₃*, at two bonded surface atoms (In–CH₃ and P–Ga(CH₃)₂)", "note": "Its own record lists a doubt.", "r²SCAN+rVV10": 0.77, "HSE06-D3(BJ)": 0.83, "rev-vdW-DF2": 0.79, "RPBE": 0.81, "ωB97M-V": 0.92}, {"member": "In(CH₃)₂* → InCH₃* + CH₃*, at two bonded surface atoms (In–CH₃ and P–In(CH₃)₂)", "note": "Its own record lists a doubt. ", "r²SCAN+rVV10": 0.6, "HSE06-D3(BJ)": 0.61, "rev-vdW-DF2": 0.6, "RPBE": 0.58, "ωB97M-V": 0.73}], "agreement": {"margin": 0.03, "all methods but RPBE": {"on_each_member's_sign": {"agree": 3, "disagree": 0}, "on_each_pair's_order": {"agree": 1, "disagree": 0, "too_close_to_tell": 2}}, "all methods": {"on_each_member's_sign": {"agree": 3, "disagree": 0}, "on_each_pair's_order": {"agree": 1, "disagree": 0, "too_close_to_tell": 2}}, "HSE06-D3(BJ) against r²SCAN+rVV10": {"on_each_member's_sign": {"agree": 3, "disagree": 0}, "on_each_pair's_order": {"agree": 2, "disagree": 0, "too_close_to_tell": 1}, "mean_difference": 0.0167, "mean_absolute_difference_as_percent_of_the_mean_size": 4.2, "mean_absolute_difference_in_changes_between_members_as_percent_of_their_mean_size": 47.1}, "rev-vdW-DF2 against r²SCAN+rVV10": {"on_each_member's_sign": {"agree": 3, "disagree": 0}, "on_each_pair's_order": {"agree": 2, "disagree": 0, "too_close_to_tell": 1}, "mean_difference": -0.00333, "mean_absolute_difference_as_percent_of_the_mean_size": 2.4, "mean_absolute_difference_in_changes_between_members_as_percent_of_their_mean_size": 29.4}, "ωB97M-V against r²SCAN+rVV10": {"on_each_member's_sign": {"agree": 3, "disagree": 0}, "on_each_pair's_order": {"agree": 1, "disagree": 0, "too_close_to_tell": 2}, "mean_difference": 0.0867, "mean_absolute_difference_as_percent_of_the_mean_size": 14.2, "mean_absolute_difference_in_changes_between_members_as_percent_of_their_mean_size": 100.0}, "RPBE against r²SCAN+rVV10": {"on_each_member's_sign": {"agree": 3, "disagree": 0}, "on_each_pair's_order": {"agree": 2, "disagree": 0, "too_close_to_tell": 1}, "mean_difference": -0.0133, "mean_absolute_difference_as_percent_of_the_mean_size": 5.7, "mean_absolute_difference_in_changes_between_members_as_percent_of_their_mean_size": 58.8}}}, {"quantity": "the largest rise on the whole way from the reactants to the products, any desorption included, in eV", "methods_and_checks": ["Plane-wave PAW DFT on slabs in the DFT code, with no zero-point terms. A learned potential proposed the structures, r²SCAN+rVV10 converged them, and any other method is a single point on those. This sort of step missed our check against measurements. Against a barrier that we estimated from the measured lifetime of SiH₃ on Si(001) and an assumed prefactor, with zero-point terms added and the lowest of our mechanisms, r²SCAN+rVV10 was 0.34 eV too low (36% of its size). On the same structures the error was 0.34 eV (37%) in HSE06-D3(BJ), 0.53 eV (56%) in rev-vdW-DF2, 0.40 eV (43%) in RPBE. RPBE has no dispersion term, so can put a state that dispersion binds, as it does a large adsorbed molecule, far too high. The methods' agreement is therefore also counted without it."], "members": [{"member": "Al(CH₃)₂* → AlCH₃* + CH₃*, at two bonded surface atoms (In–CH₃ and P–Al(CH₃)₂)", "note": "Its own record lists a doubt.", "r²SCAN+rVV10": 0.75, "HSE06-D3(BJ)": 0.73, "rev-vdW-DF2": 0.72, "RPBE": 0.69, "ωB97M-V": 0.73}, {"member": "Ga(CH₃)₂* → GaCH₃* + CH₃*, at two bonded surface atoms (In–CH₃ and P–Ga(CH₃)₂)", "note": "Its own record lists a doubt.", "r²SCAN+rVV10": 0.77, "HSE06-D3(BJ)": 0.83, "rev-vdW-DF2": 0.79, "RPBE": 0.81, "ωB97M-V": 0.92}, {"member": "In(CH₃)₂* → InCH₃* + CH₃*, at two bonded surface atoms (In–CH₃ and P–In(CH₃)₂)", "note": "Its own record lists a doubt. ", "r²SCAN+rVV10": 0.6, "HSE06-D3(BJ)": 0.61, "rev-vdW-DF2": 0.6, "RPBE": 0.58, "ωB97M-V": 0.73}], "agreement": {"margin": 0.03, "all methods but RPBE": {"on_each_member's_sign": {"agree": 3, "disagree": 0}, "on_each_pair's_order": {"agree": 1, "disagree": 0, "too_close_to_tell": 2}}, "all methods": {"on_each_member's_sign": {"agree": 3, "disagree": 0}, "on_each_pair's_order": {"agree": 1, "disagree": 0, "too_close_to_tell": 2}}, "HSE06-D3(BJ) against r²SCAN+rVV10": {"on_each_member's_sign": {"agree": 3, "disagree": 0}, "on_each_pair's_order": {"agree": 2, "disagree": 0, "too_close_to_tell": 1}, "mean_difference": 0.0167, "mean_absolute_difference_as_percent_of_the_mean_size": 4.2, "mean_absolute_difference_in_changes_between_members_as_percent_of_their_mean_size": 47.1}, "rev-vdW-DF2 against r²SCAN+rVV10": {"on_each_member's_sign": {"agree": 3, "disagree": 0}, "on_each_pair's_order": {"agree": 2, "disagree": 0, "too_close_to_tell": 1}, "mean_difference": -0.00333, "mean_absolute_difference_as_percent_of_the_mean_size": 2.4, "mean_absolute_difference_in_changes_between_members_as_percent_of_their_mean_size": 29.4}, "ωB97M-V against r²SCAN+rVV10": {"on_each_member's_sign": {"agree": 3, "disagree": 0}, "on_each_pair's_order": {"agree": 1, "disagree": 0, "too_close_to_tell": 2}, "mean_difference": 0.0867, "mean_absolute_difference_as_percent_of_the_mean_size": 14.2, "mean_absolute_difference_in_changes_between_members_as_percent_of_their_mean_size": 100.0}, "RPBE against r²SCAN+rVV10": {"on_each_member's_sign": {"agree": 3, "disagree": 0}, "on_each_pair's_order": {"agree": 2, "disagree": 0, "too_close_to_tell": 1}, "mean_difference": -0.0133, "mean_absolute_difference_as_percent_of_the_mean_size": 5.7, "mean_absolute_difference_in_changes_between_members_as_percent_of_their_mean_size": 58.8}}}, {"quantity": "the reaction energy, in eV", "methods_and_checks": ["Plane-wave PAW DFT on slabs in the DFT code, with no zero-point terms. A learned potential proposed the structures, r²SCAN+rVV10 converged them, and any other method is a single point on those. This sort of step missed our check against measurements. Against a barrier that we estimated from the measured lifetime of SiH₃ on Si(001) and an assumed prefactor, with zero-point terms added and the lowest of our mechanisms, r²SCAN+rVV10 was 0.34 eV too low (36% of its size). On the same structures the error was 0.34 eV (37%) in HSE06-D3(BJ), 0.53 eV (56%) in rev-vdW-DF2, 0.40 eV (43%) in RPBE. RPBE has no dispersion term, so can put a state that dispersion binds, as it does a large adsorbed molecule, far too high. The methods' agreement is therefore also counted without it."], "members": [{"member": "Al(CH₃)₂* → AlCH₃* + CH₃*, at two bonded surface atoms (In–CH₃ and P–Al(CH₃)₂)", "note": "Its own record lists a doubt.", "r²SCAN+rVV10": 0.42, "HSE06-D3(BJ)": 0.39, "rev-vdW-DF2": 0.43, "RPBE": 0.52, "ωB97M-V": 0.46}, {"member": "Ga(CH₃)₂* → GaCH₃* + CH₃*, at two bonded surface atoms (In–CH₃ and P–Ga(CH₃)₂)", "note": "Its own record lists a doubt.", "r²SCAN+rVV10": 0.25, "HSE06-D3(BJ)": 0.2, "rev-vdW-DF2": -0.01, "RPBE": 0.15, "ωB97M-V": 0.31}, {"member": "In(CH₃)₂* → InCH₃* + CH₃*, at two bonded surface atoms (In–CH₃ and P–In(CH₃)₂)", "note": "Its own record lists a doubt. ", "r²SCAN+rVV10": 0.04, "HSE06-D3(BJ)": 0.06, "rev-vdW-DF2": 0.04, "RPBE": 0.01, "ωB97M-V": 0.21}], "agreement": {"margin": 0.03, "all methods but RPBE": {"on_each_member's_sign": {"agree": 2, "disagree": 0, "too_close_to_tell": 1}, "on_each_pair's_order": {"agree": 2, "disagree": 1}}, "all methods": {"on_each_member's_sign": {"agree": 1, "disagree": 0, "too_close_to_tell": 2}, "on_each_pair's_order": {"agree": 2, "disagree": 1}}, "HSE06-D3(BJ) against r²SCAN+rVV10": {"on_each_member's_sign": {"agree": 3, "disagree": 0}, "on_each_pair's_order": {"agree": 3, "disagree": 0}, "mean_difference": -0.02, "mean_absolute_difference_as_percent_of_the_mean_size": 14.1, "mean_absolute_difference_in_changes_between_members_as_percent_of_their_mean_size": 18.4}, "rev-vdW-DF2 against r²SCAN+rVV10": {"on_each_member's_sign": {"agree": 2, "disagree": 0, "too_close_to_tell": 1}, "on_each_pair's_order": {"agree": 2, "disagree": 1}, "mean_difference": -0.0833, "mean_absolute_difference_as_percent_of_the_mean_size": 38.0, "mean_absolute_difference_in_changes_between_members_as_percent_of_their_mean_size": 71.1}, "ωB97M-V against r²SCAN+rVV10": {"on_each_member's_sign": {"agree": 3, "disagree": 0}, "on_each_pair's_order": {"agree": 3, "disagree": 0}, "mean_difference": 0.09, "mean_absolute_difference_as_percent_of_the_mean_size": 38.0, "mean_absolute_difference_in_changes_between_members_as_percent_of_their_mean_size": 34.2}, "RPBE against r²SCAN+rVV10": {"on_each_member's_sign": {"agree": 2, "disagree": 0, "too_close_to_tell": 1}, "on_each_pair's_order": {"agree": 3, "disagree": 0}, "mean_difference": -0.01, "mean_absolute_difference_as_percent_of_the_mean_size": 32.4, "mean_absolute_difference_in_changes_between_members_as_percent_of_their_mean_size": 52.6}}}]}